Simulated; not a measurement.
{"formula": "AgGe4Te5", "space_group": "I4/mmm", "property": "optical response and colour of a metal", "method": {"name": "r²SCAN+rVV10", "program": "dft", "known_error": "In our tests on 21 metals, its reflectance near 633 nm missed the measured one by 4 percentage points in the median, but by 19 to 28 in copper, TiN and AuAl₂, and in an earlier test by 38 in VN."}, "notes": ["The spectrum is that of independent particles, without local fields or spin–orbit coupling. The free electrons' damping isn't calculated, but taken as 0.1 eV. The transitions between bands are smeared by 0.1 eV, and their lifetimes, which would smooth peaks and dips, are left out.", "A reflectance is a flat surface's at normal incidence, and the colour is that of its mirror reflection in daylight. They and ε are means over polarisations. The film is free-standing and has that mean ε, and the sunlight is AM1.5G. The sphere is far smaller than the wavelength, and a value for a range is a mean over photon energy.", "The lowest plasmon is taken as the first energy at which ε₁ rises through zero with an ε₂ under 2, or under 5 if that zero is sharp. The strongest peak of energy loss can lie far higher. Over 8 eV ε₁ often grazes zero, so the plasmon can be many eV wide, and another zero could have counted. Its energy hasn't been tested against measurement."], "structure": {"cell": {"a": 4.152, "c": 29.661}, "sites": [["Ag", "2a", 0, 0, 0], ["Ge", "4e", 0, 0, 0.1983], ["Ge", "4e", 0, 0, 0.4004], ["Te", "2b", 0, 0, 0.5], ["Te", "4e", 0, 0, 0.1009], ["Te", "4e", 0, 0, 0.3002]], "relaxed_in": "r²SCAN+rVV10", "starting_structure": "a calculated one from the Alexandria database"}, "values": {"unscreened_plasma_energy_of_free_electrons_eV": 3.88, "least_unscreened_plasma_energy_over_polarisations_eV": 3.79, "polarisation_of_plasmon_and_onset": "none, as they are those of the mean ε", "lowest_plasmon_eV": 16.43, "interband_onset_eV": null, "reflectance_percent": {"450 nm": 77, "550 nm": 74, "633 nm": 77, "650 nm": 77}, "permittivity_at_633_nm": {"ε1": -26, "ε2": 42}, "interband_ε2": {"0.5 eV": 49, "0.75 eV": 40, "1 eV": 49, "1.25 eV": 75, "1.5 eV": 75, "2 eV": 39, "3 eV": 12, "5 eV": 2.4}, "plasmonic_quality_−ε1/ε2_at_633_nm": 0.62, "colour_CIELAB": {"L*": 90, "a*": 1, "b*": -1, "C*": 2}, "sunlight_absorbed_by_an_opaque_piece_percent": 28, "daylight_through_a_10_nm_film_percent": 11, "width_of_hyperbolic_range_eV": 0.0, "absorption_of_a_small_sphere_in_water_um2_per_um3": {"400 to 700 nm": 7.6, "700 to 1350 nm": 1.7}, "mean_interband_ε2_from_800_to_2500_nm": 58}, "ground_state": {"method": "r²SCAN+rVV10", "program": "dft", "energy_above_hull_meV_per_atom": 40, "magnetic_order": "none"}, "notes_on_the_results": {"notes": ["The free electrons' plasma energy is 3.88 eV (3.8 across c and 4.1 along c). The mean ε₁ first rises through zero at 0.55 eV, but with an ε₂ of 56 that is too damped to count as a plasmon. The lowest zero that is sharp, or has little loss, is the plasmon at 16.43 eV. By axis, the lowest plasmons are: 5.83 eV (a zero at 0.48 eV is too damped) across c and none under 8 eV (a zero at 0.68 eV is too damped) along c.", "Up to 8 eV, the mean ε₂ of the transitions between bands has local peaks of 87 at 1.4 eV and 5.8 at 7.0 eV. It is already over 1 at 0.3 eV, the lowest energy that is looked at, so no onset is given. A clear window, in which it stays under 1 just above the plasmon, is looked for only where the plasmon lies under 5 eV.", "At 633 nm, depending on the polarisation, it reflects 77% across c and 75% along c, a contrast of 2 points.", "The absorption of a small sphere of it in water has no strong, clear peak between 0.5 and 5 eV, but rises to 221 μm² per μm³ by 5 eV. The sphere's plasmon needs ε₁ near −3.5 and a small ε₂.", "From 5.84 eV to 6.66 eV, ε₁ is negative for one polarisation and positive for another, and that is the widest of several such stretches. But to count as hyperbolic it has to be larger in size than ε₂ in both, and no such range is 0.05 eV wide. Within that stretch it comes nearest at 6.14 eV, where ε is 1.4 + 4.1i across c and −1.2 + 3.4i along c."]}, "run_times": {"this_property": ["r²SCAN+rVV10 single point with independent-particle optics (10 atoms, 256 k-points, 128-point k-mesh for the optics, 149 bands, k·p interpolation between the k-points): 3.4 min on 4 vCPUs (Intel Xeon)."]}}